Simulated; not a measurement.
{"guest": "Br", "face": "Ni(100)", "about": "Br in place of Ni, from the face inwards. That bears on whether it gathers at the face of a growing film of Ni, or is buried in it.", "method": "Plane-wave PAW DFT in VASP 6.6.1, with its usual datasets at 450 eV. rev-vdW-DF2 made the structures, from the proposals of the learned potential PET-MAD. RPBE, BEEF-vdW and r²SCAN+rVV10 are single points on those, with all lengths scaled to each one's own lattice. The face is an ideal one, in a small cell with no other defect, and energies are electronic unless they say otherwise. The slab is Ni63, 10.4 Å thick with its lowest 18 atoms held, in a cell of 0.55 nm² by 24 Å. Its k-mesh is 3×3 for structures and 5×5 for energies, which are extrapolated from a Gaussian smearing of 0.2 eV, and have a dipole correction. The slab is a ferromagnet in every run, and rev-vdW-DF2's nonlocal term has its form for spin. Against rev-vdW-DF2's, lengths are +1.8% in RPBE, +1.2% in BEEF-vdW, -0.6% in r²SCAN+rVV10. The guest is counted from HBr less ½ H2, in the gas, and the atom that it replaces from ferromagnetic solid Ni.", "search": "One Ni atom was replaced in each of 4 of its planes. At each site, PET-MAD relaxed 32 starts up to 1.5 Å off the site, and DFT the lowest one or two that stayed within 2.4 Å of it and left the other atoms on theirs. Any structure in which whole planes of the film had slid was set aside, even if lower, since these values are for the unfaulted film. The guest may be lower between the atoms, on top of the face, or where a neighbour has filled the site, none of which is sought here, and nor is any barrier.", "known_errors": ["Our check against measurements, mostly quoted ones, had only lone atoms in pure metals, with no halogen and only two on a lattice site. It added the interstitials' zero-point energies. For the deepest H's energy against the enthalpy of solution in the bulk, in 14 cases (H), rev-vdW-DF2 was off by a mean 0.11 eV (24% of their mean size), and by 21% in the changes between them, which met our mark. The first figure is 42% in RPBE, 52% in BEEF-vdW and 23% in r²SCAN+rVV10. For the face's state against the deepest, beside the enthalpy of segregation, in 15 cases (C, S, Si and H), rev-vdW-DF2 was off by a mean 0.29 eV (23% of their mean size), and by 56% in the changes between them, which missed our mark. The first figure is 25% in RPBE, 25% in BEEF-vdW and 30% in r²SCAN+rVV10. Those on a lattice site were off by 0.70 eV (50%) and 0.75 eV (79%), against measurements that we had marked beforehand as weak.", "In random samples, the differences between a case's states and tops moved by a mean 0.01 eV (1% of their mean size) and at most 0.10 eV, in 174 cases, with two more k-points each way in rev-vdW-DF2. Lone atoms' formation energies then moved by a mean 0.01 eV (1% of their mean size) and at most 0.14 eV, in 171 cases. The Bader charges' grid wasn't tested.", "Our DFT code, a second code with its own datasets, differed on the energies between states and tops by a mean 0.02 eV (1% of their mean size) and at most 0.14 eV, in 122 cases, and in r²SCAN+rVV10 by a mean 0.02 eV (1% of their mean size) and at most 0.15 eV, in 122 cases. It didn't repeat the formation energies.", "On lattice sites, a larger slab moved those differences in rev-vdW-DF2 by a mean 0.11 eV (13% of their mean size) and at most 0.53 eV, in 18 cases, and the formation energies by a mean 0.09 eV (5% of their mean size) and at most 0.59 eV, in 20 cases.", "Between the atoms, a larger slab moved those differences in rev-vdW-DF2 by a mean 0.08 eV (4% of their mean size) and at most 0.37 eV, in 9 cases, and the formation energies by a mean 0.05 eV (4% of their mean size) and at most 0.20 eV, in 9 cases.", "With three times the starts, on the same potential, 1 of 119 states and 1 of 15 tops were new or over 0.05 eV lower."], "sites": [{"site_under_the_outermost_atoms_Å": 0.0, "outcome": "No minimum was found with the guest on that site. DFT's starts ended 2 with the guest over 2.4 Å from the site."}, {"site_under_the_outermost_atoms_Å": 1.7, "the_guest_lies": "beside or over the vacancy, rather than in it", "formation_energy_eV": {"rev-vdW-DF2": 2.53, "RPBE": 3.05, "BEEF-vdW": 2.75, "r²SCAN+rVV10": 2.89, "range": "0.52 eV, 19% of their mean size", "signs": "agree"}, "energy_over_that_at_5.2_Å_eV": {"rev-vdW-DF2": -0.03, "RPBE": -0.12, "BEEF-vdW": -0.06, "r²SCAN+rVV10": -0.22, "range": "0.19 eV, 177% of their mean size", "signs": "too near zero to tell"}, "in_rev-vdW-DF2": {"move_off_the_site_Å": 1.0, "height_over_the_clean_face's_outermost_atoms_Å": -0.69, "nearest_neighbours_Å": {"Ni": [2.26, 2.26, 2.26, 2.26, 2.65, 2.66, 2.67, 2.67]}, "bader_charge_e": -0.29, "largest_move_of_a_film_atom_Å": 0.41, "change_of_the_cell's_moment_μB": -1.9, "it_and_its_neighbours_Å": "Br 0.00 0.00 -0.69; Ni -1.44 1.45 0.26; Ni -1.45 -1.46 0.26; Ni 1.46 1.44 0.25; Ni 1.46 -1.45 0.25; Ni -2.46 0.00 -1.70; Ni 0.01 2.46 -1.70; Ni 0.01 -2.47 -1.70; Ni 2.47 0.00 -1.70"}}, {"site_under_the_outermost_atoms_Å": 3.4, "the_guest_lies": "in the site", "formation_energy_eV": {"rev-vdW-DF2": 2.57, "RPBE": 3.17, "BEEF-vdW": 2.81, "r²SCAN+rVV10": 3.05, "range": "0.60 eV, 21% of their mean size", "signs": "agree"}, "energy_over_that_at_5.2_Å_eV": {"rev-vdW-DF2": 0.01, "RPBE": 0.0, "BEEF-vdW": 0.01, "r²SCAN+rVV10": -0.06, "range": "0.07 eV, of values near zero", "signs": "too near zero to tell"}, "in_rev-vdW-DF2": {"move_off_the_site_Å": 0.03, "height_over_the_clean_face's_outermost_atoms_Å": -3.42, "nearest_neighbours_Å": {"Ni": [2.51, 2.51, 2.52, 2.52, 2.54, 2.54, 2.54, 2.55, 2.61, 2.61, 2.61, 2.62]}, "bader_charge_e": -0.27, "largest_move_of_a_film_atom_Å": 0.17, "change_of_the_cell's_moment_μB": -1.5, "it_and_its_neighbours_Å": "Br 0.00 0.00 -3.42; Ni 0.00 -2.51 -3.37; Ni -2.51 0.00 -3.37; Ni 0.00 2.52 -3.37; Ni 2.52 0.00 -3.37; Ni -1.27 -1.27 -5.22; Ni 1.28 -1.27 -5.22; Ni -1.27 1.28 -5.22; Ni 1.28 1.28 -5.22; Ni -1.26 -1.26 -1.52; Ni 1.27 -1.26 -1.52; Ni -1.26 1.27 -1.52; Ni 1.27 1.27 -1.53"}}, {"site_under_the_outermost_atoms_Å": 5.2, "the_guest_lies": "in the site", "formation_energy_eV": {"rev-vdW-DF2": 2.56, "RPBE": 3.17, "BEEF-vdW": 2.81, "r²SCAN+rVV10": 3.12, "range": "0.61 eV, 21% of their mean size", "signs": "agree"}, "in_rev-vdW-DF2": {"move_off_the_site_Å": 0.07, "height_over_the_clean_face's_outermost_atoms_Å": -5.13, "nearest_neighbours_Å": {"Ni": [2.52, 2.52, 2.52, 2.52, 2.56, 2.56, 2.56, 2.56, 2.57, 2.57, 2.57, 2.57]}, "bader_charge_e": -0.27, "largest_move_of_a_film_atom_Å": 0.15, "change_of_the_cell's_moment_μB": -1.4, "it_and_its_neighbours_Å": "Br 0.00 0.00 -5.13; Ni -2.52 0.00 -5.14; Ni 0.00 -2.52 -5.14; Ni 2.52 0.00 -5.14; Ni 0.00 2.52 -5.14; Ni -1.27 -1.27 -3.31; Ni -1.27 1.27 -3.31; Ni 1.27 1.27 -3.31; Ni 1.27 -1.27 -3.31; Ni -1.27 -1.27 -6.97; Ni -1.27 1.27 -6.97; Ni 1.27 -1.27 -6.97; Ni 1.27 1.27 -6.97"}}], "doubts": ["Some of these results are doubtful; see the notes after them."], "notes_on_the_results": {"doubts": ["The state at 1.7 Å isn't the lowest that was found. A structure with the guest over 2.4 Å from the site lies 3.18 eV lower, in rev-vdW-DF2 on the structures' mesh, and such structures weren't sought for themselves."]}, "run_times": ["rev-vdW-DF2 single points on a crystal at several volumes in VASP (1 atoms): 356 s on 16 vCPUs (AMD EPYC).", "RPBE single points on a crystal at several volumes in VASP (1 atoms): 41 s on 16 vCPUs (AMD EPYC).", "BEEF-vdW single points on a crystal at several volumes in VASP (1 atoms): 380 s on 16 vCPUs (AMD EPYC).", "r²SCAN+rVV10 single points on a crystal at several volumes in VASP (1 atoms): 106 s on 16 vCPUs (AMD EPYC).", "a search with the learned potential PET-MAD, 5 runs (63 atoms): 71 to 118 s each on 16 vCPUs (AMD EPYC, Intel Xeon).", "rev-vdW-DF2 relaxation of a slab in VASP, with the learned potential PET-MAD choosing the steps, 8 runs (63 atoms): 1,730 to 10,679 s each on 16 vCPUs (AMD EPYC, Intel Xeon).", "rev-vdW-DF2 single point on a slab in VASP, with Bader's charges by critic2, 4 runs (63 atoms): 2,208 to 3,148 s each on 16 vCPUs (AMD EPYC, Intel Xeon).", "RPBE, BEEF-vdW and r²SCAN+rVV10 single points on a slab in VASP, 4 runs (63 atoms): 15,500 to 16,367 s each on 16 vCPUs (AMD EPYC, Intel Xeon).", "rev-vdW-DF2 relaxation of a molecule, and its single points in four functionals, in VASP, 2 runs (2 atoms): 132 to 145 s each on 16 vCPUs (AMD EPYC)."]}